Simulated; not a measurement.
{"formula": "Cr3GaC2", "space_group": "P6_3/mmc", "property": "plasma frequency and Fermi velocity", "method": {"name": "r²SCAN", "program": "The DFT code and BoltzTraP2 26.3.1", "known_error": "In our tests on 28 metals, its plasma frequencies missed the measured ones by 13% in the median and were mostly too high, most of all in the magnets Fe and FeSn, at 1.7 and 2.6 times the measured."}, "notes": ["BoltzTraP2 interpolated the bands from 920 irreducible k-points. The sums over the Fermi surface are at 300 K, without spin–orbit coupling. The plasma frequency is Drude's, unscreened. All electrons are taken to have one mean free path λ, which isn't calculated. Correlations that make electrons heavier are left out.", "These are the figures of the magnetic order that is given, and can change much with that order.", "The remaining notes are on the crystal's structure and ground state.", "r²SCAN puts the magnetic metals Cr, Fe and Co too low in energy beside many of their compounds, so one that has been made can seem unstable, most of all where that element is among its competing phases.", "r²SCAN can give a metal moments that are too large, or that the real one lacks, and can choose the wrong order."], "values": {"plasma_frequency_eV": 3.3, "rms_fermi_velocity_1e5_m_per_s": 2.95, "resistivity_times_mean_free_path_1e-16_ohm_m2": 15.9, "lowest_plasma_frequency_eV": 2.42, "highest_plasma_frequency_eV": 3.66, "resistivity_times_mean_free_path_along_best_axis_1e-16_ohm_m2": 12.8, "resistivity_times_mean_free_path_along_worst_axis_1e-16_ohm_m2": 30.4, "spin_polarisation_of_current_percent": 41}, "structure": {"cell": {"a": 2.974, "c": 17.065}, "sites": [["Cr", "2a", 0, 0, 0], ["Cr", "4f", "1/3", "2/3", 0.1271], ["Ga", "2b", 0, 0, 0.25], ["C", "4f", "1/3", "2/3", 0.5705]], "relaxed_in": "r²SCAN", "starting_structure": "a calculated one from the Open Quantum Materials Database"}, "ground_state": {"method": "r²SCAN", "program": "dft", "energy_above_hull_meV_per_atom": 8, "magnetic_order": "ferrimagnetic"}, "notes_on_the_results": {"notes": ["The plasma frequency is 3.66 eV in the ab plane and 2.42 along c, with a root mean square of 3.30.", "The resistivity times λ is 12.8 × 10⁻¹⁶ Ω m² in the ab plane and 30.4 along c, with a harmonic mean of 15.9.", "The mean plasma frequency is 2.76 eV for the majority spin and 1.80 eV for the minority spin, which add in squares. In these sums the two spins have 0.22 and 0.30 states per eV and atom, with root-mean-square velocities of 3.81 and 2.11 × 10⁵ m/s. With one relaxation time, the current's spin polarisation is 41%, in favour of the majority spin."]}, "run_times": {"this_property": ["r²SCAN single point with band energies, 8 runs (12 atoms, 867 k-points, spin-polarised): from 14 s (bands at 156 k-points) to 29 s (bands at 460 k-points) on 16 vCPUs (AMD EPYC), summing to 3.0 min.", "BoltzTraP2, band interpolation and Boltzmann transport, 4 runs (12 atoms, 16 bands): from 11 s (60 irreducible k-points) to 23 s (920 irreducible k-points) on 4 vCPUs (AMD EPYC), summing to 59 s.", "Together these used 52 vCPU-minutes."]}}